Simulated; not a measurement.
{"formula": "VNi3Pt3", "space_group": "P6_3/m", "property": "relaxed structure and formation energy", "method": {"name": "r²SCAN", "program": "dft", "known_error": "On magnetic metals in our tests, it missed measured formation enthalpies by 0.08 eV per atom and volumes by 2% on average. Its competing phases and elements may have used any of our builds. Put on one zero, their energies agreed within 0.13 meV per atom in nine of ten, but about one magnetic run in fifty ended in another state."}, "notes": ["A learned potential took the relaxation's first steps, and DFT finished it. No distortion of lower symmetry was looked for, except any that an order of spins or orbitals brings, so the crystal may be unstable against one.", "The values with spin–orbit coupling rest on a further run, with no atom moved and the spins started along c. All the others leave it out.", "The hull is built from a list of measured and predicted phases of these elements, in the same method. Most of those were relaxed by a learned potential and then loosely by DFT, which in a few left the potential's cell as it was.", "In our tests the cohesive energies of 22 transition metals missed by 0.4 eV per atom on average, and a compound carries its elements' errors in proportion.", "The states at the Fermi level are averaged over about 0.1 eV.", "The formation energy is relative to bcc V, ferromagnetic fcc Ni and fcc Pt.", "Our list of phases has no other structure of this formula, so none was compared.", "r²SCAN can give a metal moments that are too large, or that the real one lacks, and can choose the wrong order."], "values": {"formation_energy_eV_per_atom": -0.291, "energy_above_hull_meV_per_atom": 40, "cohesive_energy_eV_per_atom": 5.39, "band_gap_eV": 0.0, "states_at_fermi_level_per_eV_per_atom": 1.01, "unenhanced_sommerfeld_coefficient_mJ_per_K2_per_mol_of_atoms": 2.37, "density_g_per_cm3": 14.79, "volume_Å3_per_atom": 13.02, "magnetic_order": "ferrimagnetic", "kind_of_order_is_decided_in_this_method": true, "net_moment_μB_per_formula_unit": 2.0, "formation_energy_with_spin_orbit_eV_per_atom": -0.284, "band_gap_with_spin_orbit_eV": 0.0, "states_at_fermi_level_with_spin_orbit_per_eV_per_atom": 1.03, "dimensions_of_bonding": 3, "is_polar": false, "nearest_neighbours_Å": {"Ni–Pt": 2.54, "V–Pt": 2.64}, "neighbours": {"V": "9 Pt (3 at 2.64 and 6 at 2.68 Å) and 3 Ni at 2.71 Å [anticuboctahedron]", "Ni": "5 Pt at 2.54 to 2.81 Å, 6 Ni (2 at 2.54 and 4 at 2.59 Å) and 1 V at 2.71 Å [anticuboctahedron]", "Pt": "5 Ni at 2.54 to 2.81 Å, 3 V (1 at 2.64 and 2 at 2.68 Å) and 4 Pt (2 at 2.69 and 2 at 2.80 Å) [anticuboctahedron]"}, "lowest_mixture_of_other_formulas": [{"formula": "VNiPt2", "space_group": "Pmmn", "share_of_atoms": 0.5, "formation_energy_eV_per_atom": -0.498, "structure_is_from": "Alexandria"}, {"formula": "Ni3Pt", "space_group": "Pm-3m", "share_of_atoms": 0.286, "formation_energy_eV_per_atom": -0.09, "structure_is_from": "the Materials Project"}, {"formula": "VNi5Pt6", "space_group": "Cmmm", "share_of_atoms": 0.214, "formation_energy_eV_per_atom": -0.263, "structure_is_from": "Alexandria"}], "energy_above_that_mixture_meV_per_atom": 40}, "structure": {"cell": {"a": 7.028, "c": 4.263}, "sites": [["V", "2c", "1/3", "2/3", 0.25], ["Ni", "6h", 0.0456, 0.2278, 0.25], ["Pt", "6h", 0.4554, 0.3677, 0.25]], "relaxed_in": "r²SCAN", "before_relaxation": {"source": "a calculated one from the Alexandria database", "space_group": "P6_3/m", "cell": {"a": 7.068, "c": 4.302}, "sites": [["V", "2c", "1/3", "2/3", 0.25], ["Ni", "6h", 0.0458, 0.2274, 0.25], ["Pt", "6h", 0.457, 0.3688, 0.25]]}}, "run_times": {"relaxation_and_ground_state": ["The learned potential PET-OMat, first guess at the structure, which DFT may not use (14 atoms): 8 s on 4 vCPUs (AMD EPYC).", "r²SCAN single point (14 atoms, 96 k-points, spin-polarised): 2.0 min on 4 vCPUs (Intel Xeon).", "r²SCAN single point, 2 runs (14 atoms, 324 k-points, spin-polarised, light settings): 3.1 to 3.5 min each on 32 vCPUs (Intel Xeon).", "r²SCAN single point (14 atoms, 324 k-points, spin-polarised, light settings): 37 s on 16 vCPUs (Intel Xeon).", "r²SCAN relaxation, 3 runs (spin-polarised): from 20 s (14 atoms, 243 k-points, 5 steps) to 43 s (28 atoms, 135 k-points, 4 steps) on 16 vCPUs, summing to 86 s.", "r²SCAN single point (14 atoms, 324 k-points, light settings): 36 s on 4 vCPUs (Intel Xeon).", "r²SCAN single point, 32 runs (spin-polarised): from 6 s to 79 s (both of those: 14 atoms, 324 k-points, light settings) on 16 vCPUs, summing to 21 min.", "r²SCAN single point, with its SCF unconverged, 2 runs (14 atoms, 324 k-points, spin-polarised, light settings): 6.5 to 12 min each on 16 vCPUs (Intel Xeon).", "r²SCAN single point with band energies (14 atoms, 588 k-points, bands at 174 k-points, spin-polarised): 20 s on 16 vCPUs (AMD EPYC).", "r²SCAN single point with density of states (14 atoms, 112 k-points, 896-point k-mesh for the density of states, spin-polarised): 12 s on 16 vCPUs (Intel Xeon).", "r²SCAN+SOC single point with density of states (14 atoms, 112 k-points, 896-point k-mesh for the density of states): 69 s on 16 vCPUs (Intel Xeon).", "Together these used 15 vCPU-hours."]}}